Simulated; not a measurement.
{"formula": "Bi2Mo3O12", "space_group": "P2_1/c", "property": "relaxed structure and ground state", "method": {"name": "HSEsol", "program": "dft", "in_general": "The crystal is relaxed with density functional theory in a plane-wave PAW code, using HSEsol, a hybrid of PBEsol with a quarter of exact exchange at short range, with spin. DFT starts from a learned potential's guess (PET-MAD or PET-OMat) where that lies near the starting structure, and from the starting structure too where the guess goes far. A few collinear magnetic orders are tried wherever a moment survives, and the relaxation keeps the starting symmetry unless such an order lowers it. All this is at 0 K, for perfectly ordered crystals, without zero-point energy, spin–orbit coupling, a Hubbard U or long-range dispersion forces. Here r²SCAN relaxes each crystal first and searches its magnetic orders. HSEsol then relaxes it again on a coarser k-mesh, and its energy is corrected to the usual mesh by the change that r²SCAN shows between the two. In HSE06, where we tested it, that leaves an error of about 2 meV per atom in an insulator, and up to 20 in a metal. Where both functionals give a crystal no moments and a gap of over 0.15 eV, and r²SCAN shows that the coarser mesh displaces its structure, that is corrected in the same way.", "caveats": ["Spin–orbit coupling, which is left out, may narrow this gap. In our tests on 266 insulators with bismuth, pooled over methods from PBE and r²SCAN to hybrids and G₀W₀, it took 0.45 eV off the gap in the median, and up to 1.7.", "HSEsol keeps HSE06's screening length, which HSE06's authors chose partly by its agreement with 13 solids' measured band gaps, and this crystal may have been among them."]}, "caution": "Some of these results are doubtful; see the notes after them.", "values": {"volume_Å3_per_atom": 13.75, "density_g_per_cm3": 6.38, "formation_energy_eV_per_atom": -1.765, "band_gap_eV": 3.71, "least_direct_gap_eV": 3.74, "magnetic_order": "none"}, "structure": {"cell": {"a": 7.646, "b": 11.313, "c": 11.928, "beta": 114.96}, "sites": [["Bi", "4e", 0.0876, 0.1284, 0.4156], ["Bi", "4e", 0.2645, 0.6324, 0.7559], ["Mo", "4e", 0.0414, 0.6123, 0.4192], ["Mo", "4e", 0.2607, 0.1327, 0.8049], ["Mo", "4e", 0.4233, 0.6526, 0.1067], ["O", "4e", 0.0413, 0.2094, 0.8001], ["O", "4e", 0.0622, 0.0552, 0.2402], ["O", "4e", 0.1279, 0.21, 0.0791], ["O", "4e", 0.1296, 0.549, 0.5793], ["O", "4e", 0.1586, 0.0596, 0.6653], ["O", "4e", 0.2224, 0.6961, 0.1497], ["O", "4e", 0.2322, 0.7024, 0.4375], ["O", "4e", 0.2964, 0.563, 0.979], ["O", "4e", 0.2969, 0.0292, 0.9138], ["O", "4e", 0.3715, 0.2088, 0.4256], ["O", "4e", 0.4571, 0.0524, 0.2815], ["O", "4e", 0.4924, 0.1819, 0.8027]], "relaxed_in": "HSEsol", "starting_structure": "a calculated one from the Materials Project", "before_relaxation": {"space_group": "P2_1/c", "cell": {"a": 7.695, "b": 11.408, "c": 11.848, "beta": 114.31}, "sites": [["Bi", "4e", 0.093, 0.1293, 0.4224], ["Bi", "4e", 0.2611, 0.6328, 0.7582], ["Mo", "4e", 0.0477, 0.6154, 0.4189], ["Mo", "4e", 0.2594, 0.1318, 0.7952], ["Mo", "4e", 0.4239, 0.6484, 0.1069], ["O", "4e", 0.0471, 0.2075, 0.8012], ["O", "4e", 0.059, 0.0517, 0.2384], ["O", "4e", 0.1244, 0.2119, 0.0769], ["O", "4e", 0.1421, 0.5485, 0.5752], ["O", "4e", 0.1526, 0.0575, 0.6535], ["O", "4e", 0.22, 0.6961, 0.1464], ["O", "4e", 0.2328, 0.7074, 0.4279], ["O", "4e", 0.297, 0.5578, 0.9777], ["O", "4e", 0.3105, 0.0272, 0.9056], ["O", "4e", 0.3785, 0.2068, 0.4307], ["O", "4e", 0.4579, 0.0479, 0.2802], ["O", "4e", 0.4831, 0.1889, 0.7897]]}}, "notes_on_the_results": {"notes": ["Relaxed Bi₂Mo₃O₁₂: space group P2_1/c, 68 atoms in the primitive cell, 13.75 Å³ per atom, 6.38 g/cm³", "Neighbours: Bi1 has 8 O (4 at 2.18 to 2.31 and 4 at 2.60 to 2.90 Å). Bi2 has 8 O at 2.14 to 2.95 Å. Mo1, Mo2 and Mo3 have 5 O (4 at 1.68 to 1.88 and 1 at 2.12 to 2.25 Å) [distorted MoO₅ square pyramid; more O from 2.53 Å]. O1 and O6 have 1 Mo at 1.87 to 1.88 Å and 2 Bi at 2.23 to 2.31 Å. O2 has 1 Mo at 1.84 Å and 2 Bi at 2.18 and 2.59 Å. O3 and O11 have 1 Mo at 1.69 to 1.71 Å and 1 Bi at 2.50 to 2.60 Å (Mo–O–Bi 128 to 139°). O4, O10 and O12 have 2 Mo (1 at 1.87 to 1.88 and 1 at 2.12 to 2.25 Å) and 1 Bi at 2.14 to 2.31 Å. O5 and O8 have 1 Mo at 1.72 to 1.74 Å and 2 Bi at 2.61 to 2.90 Å. O7 has 1 Mo at 1.72 Å and 1 Bi at 2.95 Å (Mo–O–Bi 128°). O9 has 1 Mo at 1.68 Å. The shortest Mo–Mo distance is 3.27 Å, Bi–Mo 3.50 Å and Bi–Bi 3.76 Å.", "DFT ends in this structure from the starting structure. From a learned potential's guess it ends in another form, which isn't clearly lower. The other start was tried in r²SCAN alone.", "Formation energy: −1.765 eV per atom, from rhombohedral Bi (space group R-3m), bcc Mo (space group Im-3m) and O₂ molecules.", "Magnetism: no moments.", "r²SCAN had relaxed the crystal to 14.12 Å³ per atom.", "Band gap (HSEsol): 3.71 eV, indirect, from a point near k = (0.17, 0, 0.33) to a point near k = (0.07, 0, 0.27). At their nearest, the two edges' k-points lie 0.11 Å⁻¹ apart. The least direct gap is 3.74 eV, at a point near k = (0.07, 0, 0.27). Spin–orbit coupling, which is left out, may narrow this gap. In our tests on 266 insulators with bismuth, pooled over methods from PBE and r²SCAN to hybrids and G₀W₀, it took 0.45 eV off the gap in the median, and up to 1.7. On this structure r²SCAN's gap is 2.97 eV, and its least direct gap is 3.00 eV. Here k is in the reciprocal axes of the conventional cell."]}, "run_times": {"this_calculation": ["The learned potential PET-MAD, first guess at the structure, which DFT may not use (68 atoms): 33 s on 4 vCPUs (AMD EPYC).", "r²SCAN single point, 3 runs (68 atoms): from 28 s (12 k-points, spin-polarised) to 77 s (48 k-points) on 16 vCPUs (Intel Xeon), summing to 2.2 min.", "r²SCAN single point, 2 runs (68 atoms): 4 s (40 k-points) and 4 s (48 k-points) on one H100 GPU.", "r²SCAN single point (68 atoms, 6 k-points): 23 s on 4 vCPUs (Intel Xeon).", "r²SCAN relaxation, 2 runs (68 atoms, 7 steps): 34 s (12 k-points) and 62 s (8 k-points) on 16 vCPUs (AMD EPYC).", "r²SCAN relaxation (68 atoms, 12 k-points, 6 steps): 4 s on one H100 GPU.", "HSEsol relaxation (68 atoms, 6 k-points, 9 steps): 30 min on 32 vCPUs (Intel Xeon).", "r²SCAN single point with band energies, 3 runs (68 atoms, 12 k-points): from 26 s (bands at 10 k-points) to 74 s (bands at 60 k-points) on 16 vCPUs (Intel Xeon), summing to 2.4 min.", "HSEsol single point with band energies (68 atoms, 6 k-points, bands at 2 k-points): 5.2 min on 32 vCPUs (Intel Xeon).", "Together these used 21 vCPU-hours and 11 s of an H100."]}}